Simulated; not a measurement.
{"what": "The least recoil energy that knocks SiH₂ off a surface, as in sputtering and in the ion step of plasma atomic layer etching", "surface": "Si(100)-(2×1), with one H on each dimer atom, then modified (added HCl: 1 in the cell, or 0.8 per nm²)", "kick": "It's given to the group SiH₂, led by its Si, along the outward normal. All its atoms get the same velocity, whereas a real collision usually hits one. Of a recoil of the Si alone, only 93% would be the motion of the group as a whole, so its threshold could be quite different.", "series": "Other records change the material, its ending, the modifier, its coverage, the kicked atoms or the angle.", "method": "Born–Oppenheimer molecular dynamics in plane-wave PAW DFT, with r²SCAN in VASP, a cutoff of 400 eV and no dipole correction. It has a shifted 2×2 mesh, Gaussian smearing of 0.08 eV, whose free energy it follows, and the PAW files Cl, H and Si.", "search": "The kicked atoms are given one common velocity, and the rest start still, at 0 K. Velocity Verlet moves them on VASP's forces, with no thermostat and a time step that keeps each move under about 0.1 Å. As bonds stretch, the electrons are solved again from spin-polarised starts, and a lower state is taken. A trial near the threshold then goes back to about where that state became the lower. The energy that it still gains is added to the outward motion of the kicked atoms and their ligands. A trial ends once the leading atom has turned back, or has come clear, with whatever it carries, by 2.5 Å more than the covalent radii's sum and at least 4 Å, or by 0.8 Å less once it's over the whole slab and pulled by under 0.2 eV/Å. One that does neither in 1.6 ps or 700 steps, or that nears the slab's next image, counts as not leaving. One that is clear counts as leaving if it has energy to spare. That is its kinetic energy along the normal, less the binding that remains and the numerical drift of the total energy, of which a hot molecule, or one with atoms that weren't kicked, is charged only its rise's share. The binding comes from the slab and the fragment calculated apart, each neutral and as it stands. Kicks are tried until one that takes it off and one that doesn't lie within 6%. That assumes that a stronger kick never does less, which can fail where the atom runs into others or can take them with it. Where that seemed likely, a weaker kick was tried too.", "limits": "This is one site and one direction, and counts only the first flight. What leaves is taken to be neutral, and the electrons stay in their lowest state that was found. Their total spin is free to change, which a real flight may be too quick for, and would then cost more. There are no vibrations, which would spread the threshold, and no spin–orbit coupling, which would lower it for a heavy open-shell atom. It isn't the ion energy at which sputtering begins, since an ion passes on only part of its energy, and that has to be turned outwards.", "check_against_measurements": "Three thresholds in r²SCAN were checked against electron-beam damage. A threshold's largest part is the energy to free an atom, which was checked by 24 elements' cohesive energies, without zero-point or spin–orbit terms. In r²SCAN those are a mean of 0.36 eV (6%) off, and the differences between elements 0.51 eV (25%), of which 94% have the right sign. The three thresholds meet the marks that were set beforehand, but those differences miss theirs, of 20%, so a comparison between elemental solids is rough. Si's own cohesive energy is 4.67 eV, 0.2% over its sublimation enthalpy at 298 K (CODATA, 1989). Its bonds to other elements weren't checked.", "slab": "ClH₂₅Si₅₆, over 118 Å². The slab was cut from the bulk crystal, with 7 atomic layers and an H-capped back. The lowest 2 layers and their H are held. Of the surface before its modification: This is the flat monohydride, whereas a wafer that was last cleaned in HF is rougher and richer in H. The modified layer is the lowest, in r²SCAN+rVV10 in our DFT code, of those that learned potentials proposed after 3,954 trial structures. A plasma leaves a layer that is less ordered, and often thicker. Its lattice is r²SCAN+rVV10's, from our DFT code. Its free atoms were relaxed in r²SCAN in VASP, to a largest force of 0.03 eV/Å.", "threshold_in_r²SCAN": {"eV": 6.27, "between_eV": [6.102, 6.438], "found": "as the middle of those two kicks, to within 2.7%", "the_Si_leaves_just_above_it_as": "SiH₂", "ratio_to_the_frozen_removal_energy": 1.23}, "the_kicked_atoms": {"about": "In r²SCAN, before the kick. Bonds are judged by distance, up to 1.25 times the covalent radii's sum, but none is counted between a compound's cations, and only one for an H on a non-metal. Bader's charges scatter by about 0.1 e between like atoms, and divide a bond between the host's own atoms unreliably.", "kicked_mass_Da": 30.1, "depth_of_the_Si_under_the_highest_atom_Å": 1.78, "bonds_to_the_rest_Å": {"Si–Si": [2.35, 2.35]}, "bonds_within_the_group_Å": {"Si–H": [1.48, 1.49]}, "Bader_charges_e": {"the_kicked_Si": 1.26, "the_whole_group": 0.04, "mean_of_the_atoms_that_hold_it": {"Si": 0.01}}, "the_slab's_gap_on_these_k_points_eV": 1.74}, "frozen_removal_energy": {"about": "The energy to take the kicked atoms far away with every atom frozen, theirs and the slab's, as single points on the r²SCAN structure. The slab and the free atoms are each neutral, and each the lowest that a few starting spins led to. The other methods start from r²SCAN's electronic states, and only rVV10 has long-range dispersion. Nothing relaxes, so it's more than a desorption energy.", "eV": {"r²SCAN": 5.1, "r²SCAN+rVV10": 5.17, "PBEsol": 5.06, "RPBE": 4.37, "HSE06": 5.06}, "the_methods": "agree that it costs energy", "spread_eV": 0.81, "spread_%_of_r²SCAN's": 15.8, "moments_in_r²SCAN_μB": {"free SiH₂": 0, "the slab that is left": 0.0}}, "trials_in_r²SCAN": [{"kick_eV": 6.102, "outcome": "the Si turned back", "after_fs": 118, "steps_calculated": 73, "highest_rise_of_the_group's_centre_Å": 2.25, "gained_by_changes_of_spin_state_eV": 0.01, "drift_of_the_total_energy_%_of_the_kick": 0.0}, {"kick_eV": 6.438, "outcome": "SiH₂ leaves", "after_fs": 275, "steps_calculated": 174, "highest_rise_of_the_group's_centre_Å": 3.92, "kinetic_energy_along_the_normal_eV": 0.08, "binding_that_remains_eV": 0.08, "spare_eV": 0.0, "drift_of_the_total_energy_%_of_the_kick": 0.1}, {"kick_eV": 7.434, "outcome": "SiH₂ leaves", "after_fs": 84, "steps_calculated": 50, "highest_rise_of_the_group's_centre_Å": 3.4, "drift_of_the_total_energy_%_of_the_kick": -2.3}], "the_slowest_flight_that_left": {"about": "In r²SCAN, after the kick of 6.438 eV. The rise, the kinetic energy and the pull are along the normal, for the centre of mass of the kicked atoms with any ligands that hung on them, less any that have broken away. Their moment is that within the PAW spheres, which hold only part of it.", "columns": ["fs", "rise_Å", "kinetic_energy_eV", "the_cell's_potential_energy_eV", "pull_back_eV_per_Å", "moment_μB"], "rows": [[8.47, 0.53, 5.52, 0.9, 3.0, 0.0], [18.21, 1.06, 3.71, 2.54, 3.57, 0.0], [29.14, 1.52, 2.1, 3.91, 3.25, 0.0], [47.27, 2.03, 0.61, 5.3, 2.44, 0.0], [87.03, 2.51, 0.1, 5.41, 0.54, 0.0], [157.49, 3.01, 0.1, 5.24, -0.03, 0.0], [220.36, 3.51, 0.09, 5.51, 0.02, 0.0]], "hardest_pull_eV_per_Å": 3.58, "at_a_rise_of_Å": 0.97, "as_SiH₂_comes_clear": {"angle_from_the_normal_deg": 24, "kinetic_energy_of_its_sideways_motion_eV": 0.02, "kinetic_energy_of_its_rotation_and_vibration_eV": 0.25, "kinetic_energy_of_the_slab_eV": 0.82, "largest_move_of_an_atom_of_the_slab_Å": 0.68}}, "tests_of_the_method": {"The frozen removal energy in r²SCAN on a Γ-centred 3×3 mesh": {"eV": 5.09, "difference_eV": 0.0, "difference_%": -0.1}}, "structure": {"about": "In Å, with atoms counted from 0.", "cell": [[10.872, 0.0, 0.0], [0.0, 10.872, 0.0], [0.0, 0.0, 24.8]], "symbols": ["Si", "Si", "Si", "Si", "Si", "Si", "Si", "Si", "Si", "Si", "Si", "Si", "Si", "Si", "Si", "Si", "H", "H", "H", "H", "H", "H", "H", "H", "H", "H", "H", "H", "H", "H", "H", "H", "Si", "Si", "Si", "Si", "Si", "Si", "Si", "Si", "Si", "Si", "Si", "Si", "Si", "Si", "Si", "Si", "Si", "Si", "Si", "Si", "Si", "Si", "Si", "Si", "Si", "Si", "Si", "Si", "Si", "Si", "Si", "Si", "Si", "Si", "Si", "Si", "Si", "Si", "Si", "Si", "H", "H", "H", "H", "H", "H", "H", "H", "H", "Cl"], "positions": [[5.436, 5.436, 2.928], [8.154, 8.154, 2.928], [5.436, 0.0, 2.928], [8.154, 2.718, 2.928], [0.0, 5.436, 2.928], [2.718, 8.154, 2.928], [0.0, 0.0, 2.928], [2.718, 2.718, 2.928], [9.513, 6.795, 4.287], [1.359, 9.513, 4.287], [9.513, 1.359, 4.287], [1.359, 4.077, 4.287], [4.077, 6.795, 4.287], [6.795, 9.513, 4.287], [4.077, 1.359, 4.287], [6.795, 4.077, 4.287], [4.63, 4.63, 2.006], [6.242, 6.242, 2.006], [7.348, 7.348, 2.006], [8.959, 8.959, 2.006], [4.632, 10.068, 2.0], [6.239, 0.804, 2.0], [7.35, 1.914, 2.0], [8.957, 3.522, 2.0], [0.804, 6.239, 2.0], [10.068, 4.632, 2.0], [3.522, 8.957, 2.0], [1.914, 7.35, 2.0], [0.806, 0.806, 2.006], [10.066, 10.066, 2.006], [1.912, 1.912, 2.006], [3.524, 3.524, 2.006], [8.176, 5.415, 5.64], [0.018, 8.147, 5.644], [8.149, 0.017, 5.644], [10.846, 2.743, 5.644], [2.702, 5.44, 5.645], [5.413, 8.177, 5.641], [2.742, 10.847, 5.643], [5.439, 2.703, 5.644], [1.36, 6.794, 7.042], [4.077, 9.51, 7.081], [1.359, 1.36, 6.916], [4.05, 4.051, 6.964], [6.794, 6.795, 6.915], [9.54, 9.538, 6.959], [6.794, 1.36, 7.039], [9.51, 4.082, 7.081], [0.009, 5.462, 8.453], [2.712, 8.123, 8.452], [0.044, 0.036, 8.297], [2.676, 2.675, 8.302], [5.433, 5.433, 8.232], [8.162, 8.156, 8.229], [5.46, 0.011, 8.447], [8.121, 2.715, 8.447], [4.153, 6.715, 9.719], [6.862, 9.434, 9.706], [4.041, 1.405, 9.734], [6.715, 4.152, 9.72], [9.44, 6.871, 9.719], [1.318, 9.547, 9.734], [9.551, 1.323, 9.719], [1.403, 4.037, 9.735], [3.225, 4.929, 10.947], [5.945, 7.644, 10.935], [2.814, -0.094, 11.064], [4.934, 3.222, 10.95], [7.647, 5.944, 10.934], [10.37, 8.654, 10.944], [8.658, 10.364, 10.91], [-0.097, 2.809, 11.067], [5.581, 8.017, 12.33], [8.012, 5.579, 12.332], [0.568, 2.133, 12.208], [-1.074, 3.782, 11.632], [2.138, 0.578, 12.201], [10.705, 8.3, 12.353], [3.786, -1.067, 11.639], [5.316, 2.859, 12.345], [2.862, 5.312, 12.341], [8.11, 10.898, 12.846]], "held_atoms": [0, 1, 2, 3, 4, 5, 6, 7, 8, 9, 10, 11, 12, 13, 14, 15, 16, 17, 18, 19, 20, 21, 22, 23, 24, 25, 26, 27, 28, 29, 30, 31], "kicked_atoms": [71, 74, 75], "direction_of_the_kick": [0, 0, 1], "moves_of_over_0.2_Å_by_the_end_of_the_trial_at_6.438_eV": {"Si 42": [-0.01, -0.04, -0.2], "Si 62": [0.29, 0.27, 0.04], "Si 63": [-0.35, -0.36, 0.0], "Si 64": [-0.28, -0.13, -0.17], "Si 67": [-0.18, 0.03, -0.14], "Si 70": [0.18, 0.09, -0.19], "Si 71": [-0.19, 0.16, 4.04], "H 74": [0.45, 0.27, 2.38], "H 75": [0.52, -0.14, 2.12], "H 76": [-0.29, 0.36, -0.51], "H 78": [-0.26, 0.31, 0.28], "H 79": [-0.27, 0.02, -0.12], "H 80": [-0.18, -0.1, -0.15], "Cl 81": [0.37, 0.16, -0.12]}}, "run_times": ["r²SCAN relaxation in VASP (82 atoms): 261 s on 32 vCPUs (AMD EPYC).", "single point in VASP (r²SCAN), 6 runs (79 to 82 atoms): 91 to 703 s each on 32 vCPUs (AMD EPYC, Intel Xeon).", "single points of a free atom or molecule in VASP, in several spin states (r²SCAN), 3 runs (3 atoms): 34 to 49 s each on 16 vCPUs (AMD EPYC, Intel Xeon).", "a leg of a r²SCAN trajectory in VASP, 4 runs (82 atoms): 2,996 to 4,544 s each on 32 vCPUs (AMD EPYC, Intel Xeon).", "single points in VASP (r²SCAN, r²SCAN+rVV10, PBEsol, RPBE), 2 runs (79 to 82 atoms): 163 to 585 s each on 32 vCPUs (AMD EPYC).", "single points of a free atom or molecule in VASP, in several spin states (r²SCAN, r²SCAN+rVV10, PBEsol, RPBE) (3 atoms): 114 s on 16 vCPUs (Intel Xeon).", "r²SCAN single point in VASP, with Bader's charges by critic2 (82 atoms): 147 s on 32 vCPUs (AMD EPYC).", "single points in VASP (r²SCAN, HSE06), 2 runs (79 to 82 atoms): 595 to 1,235 s each on 32 vCPUs (AMD EPYC).", "single points of a free atom or molecule in VASP, in several spin states (r²SCAN, HSE06) (3 atoms): 52 s on 16 vCPUs (AMD EPYC)."]}